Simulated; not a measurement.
{"formula": "BaIrO3", "space_group": "C2/c", "property": "vacancy", "of": {"defect": "O vacancy", "site": ["O", "8f", 0.2765, 0.2367, 0.7425], "charge": 0}, "method": {"name": "r²SCAN supercell, relaxed in a fixed cell", "program": "dft", "known_error": "In 25 pure metals the vacancy's energy was 0.3 eV from the measured one on average and up to 1.1 eV off, and O's in twelve oxides 0.8 eV and up to 1.9; no alloy or metallic compound was checked, and of magnetic compounds only two oxides, whose O vacancies were 0.3 and 0.9 eV too high."}, "notes": ["It is in a ferromagnetic supercell of 90 atoms that repeats every 9.9 Å.", "In the compound the chemical potential of O is at most its element's, and wherever it is lower, the vacancy costs less by as much.", "An element's sites are numbered in the order in which the structure lists them.", "The values leave out spin–orbit coupling.", "The remaining notes are on the crystal's structure and ground state.", "The measured crystal that matches it was made under high pressure, and may be only metastable at normal pressure.", "A real form can lie above another if it is made at high pressure or temperature. DFT can also misrank two forms, as r²SCAN puts rutile above anatase, and hcp Co above bcc.", "Without a U, r²SCAN can turn an insulating oxide or halide with moments into a metal.", "The magnetic orders were compared without spin–orbit coupling, which is strong on Ir, and can change which is lowest.", "r²SCAN can give a metal moments that are too large, or that the real one lacks, and can choose the wrong order."], "caution": "The crystal's structure or ground state is in some doubt; see the notes after the results.", "values": {"formation_energy_with_its_atom_put_in_its_element_eV": 2.76, "the_same_with_no_atom_moved_eV": 3.46, "element_as": "O₂ molecules", "change_of_net_moment_muB": 0.0}, "structure": {"cell": {"a": 5.76, "b": 9.903, "c": 14.415, "beta": 91.91}, "sites": [["Ba", "4e", 0, 0.0039, 0.25], ["Ba", "8f", 0.0099, 0.3335, 0.5937], ["Ir", "4a", 0, 0, 0], ["Ir", "8f", 0.0102, 0.335, 0.1546], ["O", "4e", 0, 0.4858, 0.25], ["O", "8f", 0.0465, 0.1551, 0.0872], ["O", "8f", 0.2021, 0.0888, 0.9076], ["O", "8f", 0.2197, 0.4098, 0.4428], ["O", "8f", 0.2765, 0.2367, 0.7425]], "relaxed_in": "r²SCAN", "starting_structure": "a measured one from the Crystallography Open Database"}, "ground_state": {"method": "r²SCAN", "program": "dft", "energy_above_hull_meV_per_atom": 36, "magnetic_order": "ferromagnetic"}, "notes_on_the_results": {"notes": ["Of the sites that DFT relaxed, the cheapest is O5.", "Relaxing moves the nearest atoms: 2 Ir by 0.06 to 0.33 Å inwards.", "A learned potential (PET-OMat) gave DFT its first guesses, and found no other low minimum by pushing the atoms around this vacancy. From the undistorted crystal, DFT reached the same energy. Also relaxed: O1, 0.05 eV higher (its largest move is Ir's 0.31 Å); O3, 0.31 eV higher (its largest move is O's 0.47 Å and its shortest new contact is Ba–O at 2.72 Å); O2, 0.34 eV higher (its largest move is O's 0.34 Å); O4, 0.44 eV higher. Part of that comparison is only on the relaxation's coarser k-points.", "The remaining notes are on the crystal's structure and ground state.", "The crystal lies 36 meV per atom above another structure of this formula, one from our own calculations in space group Pnma.", "Spin–orbit coupling takes the ground state's density of states at the Fermi level from 0.40 to 0.48 per eV per atom.", "Spin–orbit coupling takes the ground state's largest spin moment from 0.64 to 0.29 μB."]}, "run_times": {"this_property": ["The learned potential PET-OMat, relaxations of a supercell with a vacancy (89 atoms, 5 defect positions): 2.8 min on 16 vCPUs (AMD EPYC).", "r²SCAN relaxation in a fixed cell, 11 runs (18 k-points, spin-polarised): from 4.1 min (89 atoms, 9 steps) to 10 min (89 atoms, 13 steps) on 16 vCPUs (AMD EPYC), summing to 73 min.", "r²SCAN single point, 7 runs (spin-polarised): from 23 s (30 atoms, 54 k-points) to 5.5 min (89 atoms, 18 k-points) on 16 vCPUs (AMD EPYC), summing to 23 min.", "r²SCAN single point, 2 runs (89 atoms, 120 k-points, spin-polarised): 6.2 to 9.8 min each on 32 vCPUs (AMD EPYC).", "Together these used 35 vCPU-hours.", "Its runs, timed or not, include those on the perfect crystal, but not any shared ones behind its element's energy."]}}